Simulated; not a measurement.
{"material": "amorphous SiO₂/largely crystalline HfO₂ with an oxide layer of 75% Ce and 25% V", "family": "dipole layers between amorphous silica and largely crystalline hafnia", "design": {"dopant": "V", "codopant": "Ce", "share": 75}, "added_cations_1e14_per_cm2": {"Ce": 5.44, "V": 1.81}, "method": "Learned potentials made this structure. NEP89 quenched the two films, and PET-MAD relaxed them, and then, with every mass set to 25 u, melted the middle of the stack at 5000 K, held it at 3200 K for 4.5 ps, cooled it to 1400 K in 9 ps and then to 100 K, and relaxed it. r²SCAN at 500 eV (PAW, Γ point, dipole correction) then relaxed it for up to 12 steps, towards 0.12 eV/Å. Atoms tagged 0 stayed where the potentials put them, and those tagged 2 moved as one body. The undoped stacks' and crystalline oxides' values were calculated beforehand in the DFT code, with the same PAW files. A threshold shift is the vacuum step of a blank, which is the same stack with a layer of HfO₂, less this stack's.", "check_against_measurements": "This method missed its check: for six elements, differences between mean shifts were 0.32 V off, where 0.25 was allowed and predicting no change gives 0.44. That supports a large change's direction, and not its size. The other quantities are unchecked. No measured shift was compared for Ce. No measured shift was compared for V.", "limits": "There is no silicon channel, gate metal or fixed charge, and the layer was put at the interface by hand. The potentials have no explicit long-range electrostatics. PET-MAD's energies favour large dipoles more than r²SCAN's do, so it probably exaggerates differences between layers. The slab's free faces can set its gap. The melt's height is fixed by an assumed volume for each oxide, which the added thickness mostly repeats.", "note": "This is one small glass. Its step scatters from glass to glass by 0.6 to 1.2 V, depending on the layer, so only the mean of many is a prediction. A state's shares are as the DFT code divides it among the atoms, and another division would give other shares.", "zero_of_the_shifts": "The blank only adds HfO₂ to HfO₂, which should shift nothing, yet its vacuum step lies 0.26 ± 0.05 V from that of the stack with no layer, for an unknown cause. So the zero of these shifts is unsure by about that much, and those from the blank were mostly more negative than the measured ones.", "threshold_shift_of_all_cells_V": {"mean": -0.461, "standard_error": 0.061, "cells": 122, "mean_from_the_stack_with_no_layer": -0.198}, "r2SCAN": {"vacuum_step_hafnia_less_silica_eV": -0.969, "slab_gap_eV": 0.933, "highest_filled_state_shares": {"O": 0.93, "Si": 0.0, "Hf": 0.04, "Ce": 0.01, "V": 0.02}, "lowest_empty_state_shares": {"O": 0.04, "Si": 0.0, "Hf": 0.0, "Ce": 0.96, "V": 0.0}, "threshold_shift_V": -0.327, "largest_force_left_eV_per_angstrom": 0.11, "dopants": {"Ce": {"effective_coordination_number": 4.88, "oxygen_bond_angstrom": 2.227, "share_of_its_oxygens_on_Si": 0.33, "share_of_its_oxygens_on_Hf": 0.63}, "V": {"effective_coordination_number": 3.87, "oxygen_bond_angstrom": 1.717, "share_of_its_oxygens_on_Si": 0.25, "share_of_its_oxygens_on_Hf": 0.5}}, "Si_O_Si_bridges": 40, "oxygens_on_one_Si": 16, "O_O_bonds": 0}, "structure_from_the_learned_potentials": {"cell_angstrom": [10.5, 10.5, 30.0], "elements": "O O Si O O O O Si O O O Si O O O Si O Si Si O O O O O O O Si O Si Si O O O Si O O Si O Si O Si O O O O Si O O Si O Si O O O O Si O O Si O O Si Si O O Si Si O Si Si O O O O Hf O O O O O O O O O Hf Hf O Hf Hf O O Hf O Hf O O O Hf O Hf Hf O O O O O O Hf Hf O O O Hf Hf O O Hf O Hf O O Hf O O O Hf O O O O Hf Hf O Hf O O O Hf O O O O Hf Hf O O Ce O V Ce Ce O O O Ce O O Ce O O O O Ce O O O O O V", "tags": "1000100110000110010010110010011010101111100110011111001110000100111100112212111222122212111221121121212122212211121212112222122111122211211121211111111111111111111111111", "positions_angstrom": [[6.413, 8.999, 10.082], [10.329, 9.98, 5.614], [3.38, 1.358, 6.317], [6.757, 5.049, 8.51], [0.773, 9.593, 10.109], [6.169, 8.656, 5.813], [4.841, 9.188, 7.996], [3.459, 0.331, 11.385], [5.311, 3.356, 16.714], [3.032, 5.545, 5.388], [8.821, 7.913, 5.689], [7.364, 7.682, 6.357], [7.902, 3.769, 6.542], [8.157, 7.082, 10.368], [6.005, 1.996, 14.135], [0.332, 0.782, 6.432], [10.494, 8.426, 7.722], [4.307, 2.041, 9.265], [10.331, 9.633, 8.811], [9.469, 2.91, 8.538], [8.859, 4.567, 10.452], [4.723, 3.605, 9.138], [4.348, 6.074, 9.806], [5.519, 0.924, 9.391], [10.488, 4.592, 6.833], [1.016, 7.548, 5.423], [10.062, 3.767, 9.802], [3.54, 8.05, 6.051], [9.413, 3.357, 6.977], [7.503, 1.734, 14.633], [3.449, 1.738, 14.466], [0.295, 0.471, 8.035], [0.38, 2.981, 10.954], [10.304, 8.426, 6.092], [5.088, 5.759, 15.434], [1.853, 0.997, 5.996], [0.807, 9.522, 11.732], [7.938, 0.378, 13.853], [4.773, 0.948, 13.984], [9.477, 7.828, 17.222], [1.223, 3.875, 12.049], [9.912, 2.078, 6.11], [6.963, 6.157, 6.053], [6.392, 5.083, 11.009], [0.75, 4.805, 9.29], [3.625, 4.202, 6.154], [1.872, 6.428, 7.554], [2.142, 10.346, 12.155], [7.738, 8.33, 9.456], [3.9, 9.591, 10.402], [5.518, 4.966, 9.622], [10.123, 10.26, 12.546], [3.558, 1.579, 7.924], [3.666, 2.724, 5.465], [8.512, 2.947, 14.123], [5.191, 9.814, 9.434], [3.297, 1.688, 10.496], [4.324, 0.111, 5.85], [2.386, 6.914, 6.07], [5.187, 4.408, 6.522], [7.48, 7.823, 7.956], [9.214, 9.89, 13.858], [4.714, 9.126, 6.394], [2.556, 3.998, 7.378], [0.856, 7.931, 12.047], [7.918, 5.665, 11.168], [5.433, 4.977, 16.831], [2.753, 4.241, 11.687], [6.7, 4.818, 6.899], [1.29, 4.928, 7.79], [8.344, 5.932, 12.679], [8.824, 9.532, 9.384], [6.36, 5.698, 24.547], [1.11, 8.452, 22.787], [10.096, 6.815, 13.354], [1.101, 5.724, 22.595], [7.744, 3.025, 18.506], [0.381, 10.253, 18.08], [7.635, 0.41, 18.519], [4.614, 8.454, 22.775], [4.612, 0.479, 22.59], [6.36, 0.448, 24.543], [6.368, 4.811, 20.618], [2.857, 5.7, 24.541], [9.862, 9.572, 23.084], [8.108, 1.735, 24.18], [2.302, 1.441, 20.414], [8.108, 6.984, 24.177], [0.887, 10.352, 20.049], [2.418, 4.376, 15.65], [4.722, 3.075, 19.191], [4.61, 1.737, 24.174], [4.608, 3.203, 22.784], [4.751, 8.974, 19.869], [10.046, 4.487, 18.419], [9.859, 8.137, 24.612], [3.844, 7.053, 20.292], [7.86, 0.439, 20.52], [6.357, 8.139, 24.599], [4.31, 1.888, 20.75], [4.609, 6.989, 24.168], [6.503, 1.856, 20.708], [6.357, 2.889, 24.608], [3.682, 9.155, 18.072], [1.105, 3.2, 22.784], [9.857, 5.695, 24.547], [8.116, 8.449, 22.787], [7.503, 7.35, 17.693], [9.855, 4.319, 23.077], [9.856, 2.887, 24.605], [6.091, 8.093, 18.752], [1.616, 2.551, 18.024], [8.226, 4.572, 19.696], [2.856, 4.32, 23.077], [9.711, 9.847, 20.997], [2.863, 8.139, 24.598], [4.532, 5.124, 19.928], [9.863, 0.447, 24.556], [0.076, 6.457, 18.489], [3.141, 4.021, 20.963], [2.857, 2.888, 24.604], [2.862, 9.572, 23.073], [8.115, 0.473, 22.599], [4.611, 5.724, 22.592], [9.715, 4.178, 20.975], [1.108, 1.736, 24.176], [2.864, 0.448, 24.541], [0.0, 2.711, 15.937], [4.337, 5.468, 17.959], [6.444, 9.549, 20.974], [6.058, 1.875, 18.116], [6.36, 4.32, 23.078], [8.106, 3.196, 22.784], [1.106, 6.986, 24.176], [9.981, 1.561, 19.779], [8.617, 6.499, 19.261], [8.107, 5.723, 22.595], [1.925, 7.226, 20.925], [4.786, 0.472, 19.454], [2.702, 9.276, 20.918], [1.105, 0.477, 22.595], [2.275, 10.252, 16.139], [6.366, 9.572, 23.073], [0.517, 8.91, 16.446], [8.788, 8.347, 13.668], [6.902, 7.98, 15.853], [1.051, 3.383, 19.909], [6.894, 5.472, 17.411], [10.102, 3.54, 14.564], [9.406, 1.581, 17.648], [2.917, 2.442, 16.372], [4.664, 0.571, 12.412], [0.675, 8.094, 19.741], [0.855, 7.676, 14.77], [5.675, 7.736, 14.356], [1.507, 7.174, 17.216], [4.634, 0.826, 16.92], [2.851, 6.377, 11.396], [7.588, 1.639, 16.243], [0.676, 5.417, 12.211], [0.871, 3.089, 13.439], [10.111, 5.218, 14.778], [2.654, 6.363, 15.503], [1.528, 5.678, 19.723], [3.785, 6.911, 13.135], [4.987, 10.009, 14.741], [3.939, 8.096, 15.756], [9.95, 10.154, 15.291], [3.841, 9.765, 16.513]]}, "structure_after_r2SCAN": {"cell_angstrom": [10.5, 10.5, 30.0], "elements": "O O Si O O O O Si O O O Si O O O Si O Si Si O O O O O O O Si O Si Si O O O Si O O Si O Si O Si O O O O Si O O Si O Si O O O O Si O O Si O O Si Si O O Si Si O Si Si O O O O Hf O O O O O O O O O Hf Hf O Hf Hf O O Hf O Hf O O O Hf O Hf Hf O O O O O O Hf Hf O O O Hf Hf O O Hf O Hf O O Hf O O O Hf O O O O Hf Hf O Hf O O O Hf O O O O Hf Hf O O Ce O V Ce Ce O O O Ce O O Ce O O O O Ce O O O O O V", "tags": "1000100110000110010010110010011010101111100110011111001110000100111100112212111222122212111221121121212122212211121212112222122111122211211121211111111111111111111111111", "positions_angstrom": [[6.424, 8.987, 10.083], [10.329, 9.98, 5.614], [3.38, 1.358, 6.317], [6.757, 5.049, 8.51], [0.752, 9.502, 10.123], [6.169, 8.656, 5.813], [4.841, 9.188, 7.996], [3.507, 0.282, 11.392], [5.681, 2.98, 16.746], [3.032, 5.545, 5.388], [8.821, 7.913, 5.689], [7.364, 7.682, 6.357], [7.902, 3.769, 6.542], [8.172, 7.082, 10.376], [6.066, 1.657, 14.275], [0.332, 0.782, 6.432], [10.494, 8.426, 7.722], [4.325, 2.029, 9.262], [10.331, 9.633, 8.811], [9.469, 2.91, 8.538], [8.916, 4.572, 10.469], [4.723, 3.605, 9.138], [4.357, 6.033, 9.867], [5.551, 0.923, 9.359], [10.488, 4.592, 6.833], [1.016, 7.548, 5.423], [10.088, 3.738, 9.805], [3.54, 8.05, 6.051], [9.413, 3.357, 6.977], [7.575, 1.468, 14.763], [3.546, 1.298, 14.646], [0.295, 0.471, 8.035], [0.388, 2.898, 10.932], [10.304, 8.426, 6.092], [5.452, 5.358, 15.418], [1.853, 0.997, 5.996], [0.884, 9.39, 11.742], [8.1, 0.164, 13.96], [4.868, 0.588, 14.038], [9.758, 7.472, 17.282], [1.216, 3.71, 12.093], [9.912, 2.078, 6.11], [6.963, 6.157, 6.053], [6.431, 5.063, 11.01], [0.79, 4.763, 9.3], [3.625, 4.202, 6.154], [1.872, 6.428, 7.554], [2.191, 10.267, 12.136], [7.751, 8.328, 9.453], [3.924, 9.58, 10.367], [5.542, 4.945, 9.636], [10.225, 10.082, 12.623], [3.558, 1.579, 7.924], [3.666, 2.724, 5.465], [8.465, 2.77, 14.239], [5.218, 9.815, 9.42], [3.36, 1.657, 10.526], [4.324, 0.111, 5.85], [2.386, 6.914, 6.07], [5.187, 4.408, 6.522], [7.48, 7.823, 7.956], [9.394, 9.717, 13.98], [4.714, 9.126, 6.394], [2.556, 3.998, 7.378], [0.99, 7.797, 12.07], [7.954, 5.657, 11.168], [5.783, 4.603, 16.836], [2.773, 4.063, 11.812], [6.7, 4.818, 6.899], [1.29, 4.928, 7.79], [8.341, 5.911, 12.696], [8.816, 9.547, 9.364], [6.665, 5.265, 24.575], [1.415, 8.019, 22.815], [10.202, 6.641, 13.421], [1.407, 5.291, 22.624], [8.113, 2.598, 18.56], [0.7, 9.846, 18.098], [7.991, -0.045, 18.549], [4.919, 8.021, 22.803], [4.918, 0.046, 22.618], [6.666, 0.015, 24.571], [6.656, 4.377, 20.61], [3.163, 5.266, 24.569], [10.168, 9.139, 23.112], [8.414, 1.302, 24.208], [2.621, 1.023, 20.413], [8.414, 6.551, 24.205], [1.21, 9.936, 20.067], [2.671, 4.064, 15.739], [4.962, 2.63, 19.168], [4.915, 1.304, 24.202], [4.914, 2.769, 22.813], [5.036, 8.546, 19.925], [10.336, 4.132, 18.481], [10.165, 7.704, 24.64], [4.14, 6.609, 20.314], [8.177, -0.026, 20.554], [6.663, 7.706, 24.627], [4.605, 1.463, 20.768], [4.915, 6.556, 24.197], [6.825, 1.431, 20.633], [6.663, 2.456, 24.636], [3.886, 8.769, 18.175], [1.411, 2.767, 22.812], [10.162, 5.262, 24.575], [8.421, 8.016, 22.815], [7.81, 6.972, 17.764], [10.16, 3.886, 23.105], [10.162, 2.454, 24.633], [6.345, 7.701, 18.753], [1.819, 2.158, 17.974], [8.551, 4.177, 19.735], [3.162, 3.887, 23.105], [10.022, 9.438, 21.016], [3.168, 7.705, 24.626], [4.832, 4.693, 19.922], [10.168, 0.013, 24.584], [0.376, 6.101, 18.533], [3.452, 3.599, 20.982], [3.163, 2.455, 24.632], [3.168, 9.138, 23.101], [8.421, 0.04, 22.627], [4.916, 5.291, 22.62], [10.016, 3.729, 21.008], [1.413, 1.302, 24.204], [3.17, 0.014, 24.569], [-0.02, 2.582, 16.009], [4.64, 5.046, 17.938], [6.76, 9.112, 21.004], [6.43, 1.426, 18.193], [6.665, 3.887, 23.107], [8.412, 2.762, 22.812], [1.412, 6.553, 24.204], [10.356, 1.151, 19.785], [8.914, 6.131, 19.328], [8.412, 5.29, 22.623], [2.234, 6.8, 20.966], [5.094, 0.03, 19.509], [3.008, 8.848, 20.955], [1.411, 0.044, 22.623], [2.564, 9.697, 16.138], [6.672, 9.138, 23.102], [0.763, 8.539, 16.443], [8.962, 8.174, 13.817], [7.229, 7.616, 15.924], [1.359, 2.979, 19.931], [7.227, 5.096, 17.439], [10.065, 3.361, 14.629], [9.744, 1.168, 17.663], [3.387, 2.196, 16.543], [4.713, 0.442, 12.433], [0.985, 7.686, 19.793], [1.082, 7.328, 14.774], [6.029, 7.384, 14.41], [1.776, 6.806, 17.213], [4.937, 0.4, 16.971], [2.918, 6.2, 11.524], [7.758, 1.248, 16.352], [0.716, 5.27, 12.235], [0.811, 2.922, 13.459], [10.064, 5.043, 14.802], [2.983, 6.029, 15.54], [1.83, 5.275, 19.75], [3.929, 6.631, 13.258], [5.171, 9.604, 14.662], [4.406, 7.656, 15.928], [10.186, 9.923, 15.399], [4.124, 9.336, 16.608]]}, "run_times": ["melt and quench of 2 cells with the learned potential PET-MAD, 64 runs (169 atoms): 2,076 to 7,426 s each on 4 vCPUs (AMD EPYC, Intel Xeon).", "r²SCAN relaxation, 126 runs (169 atoms): 527 to 4,284 s each on 16 vCPUs (AMD EPYC, Intel Xeon).", "HSE06 single point, 4 runs (169 atoms): 1,064 to 1,341 s each on 16 vCPUs (AMD EPYC, Intel Xeon).", "r²SCAN relaxation, with no result as it passed its time limit: 21,604 s on 16 vCPUs (Intel Xeon)."]}